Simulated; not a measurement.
{"formula": "Cs2HgSe2", "space_group": "Pbam", "property": "effective masses", "method": {"name": "r²SCAN+rVV10 without spin–orbit coupling or phonons, as the bare bands' conductivity masses, averaged over each edge's carriers at 300 K", "program": "The DFT code and BoltzTraP2 26.3.1", "known_error": "We have no test on bands as narrow as its holes', whose masses depend strongly on the functional, and whose real carriers often hop as small polarons, while in our tests the electrons' masses of 12 semiconductors were 8% off HSE06's."}, "notes": ["A carrier's mass is the harmonic mean over directions.", "The distance to the next band is the least at one k-point, among the states within 0.1 eV of the edge.", "Spin–orbit coupling on its heavy atoms can change the masses markedly.", "Coordinates of k are in the reciprocal axes of the conventional cell.", "The remaining notes are on the crystal's structure and ground state.", "The gap in r²SCAN+rVV10 is typically 20 to 30% too narrow, by our tests."], "values": {"electron_mass_mₑ": 0.53, "electron_masses_by_direction_mₑ": {"along a": 0.3, "along b": 0.77, "along c": 0.89}, "electron_density_of_states_mass_mₑ": 0.56, "effective_density_of_conduction_states_at_300_K_per_cm3": 1.1e+19, "conduction_bottom_at": "Γ", "distance_to_the_next_conduction_band_eV": 0.67, "hole_mass_mₑ": 3.8, "hole_masses_by_direction_mₑ": {"along c": 1.7, "along a": 6.6, "along b": 20}, "hole_density_of_states_mass_mₑ": 7.4, "effective_density_of_valence_states_at_300_K_per_cm3": 5.1e+20, "valence_top_at": "near k = (0.35, 0, 0)", "distance_to_the_next_valence_band_eV": 0.0}, "structure": {"cell": {"a": 8.221, "b": 10.265, "c": 4.734}, "sites": [["Cs", "4g", 0.1057, 0.3314, 0], ["Hg", "2b", 0, 0, 0.5], ["Se", "4h", 0.2282, 0.5933, 0.5]], "relaxed_in": "r²SCAN+rVV10", "starting_structure": "a measured one from the Crystallography Open Database"}, "ground_state": {"method": "r²SCAN+rVV10", "program": "dft", "energy_above_hull_meV_per_atom": 0, "magnetic_order": "none"}, "run_times": {"this_property": ["r²SCAN+rVV10 single point with band energies, 6 runs (10 atoms, 45 k-points): from 9 s (bands at 36 k-points) to 23 s (bands at 320 k-points) on 16 vCPUs (AMD EPYC), summing to 98 s.", "r²SCAN+rVV10 single point with band energies (10 atoms, 45 k-points, bands at 1 k-point): 10 s on 4 vCPUs (AMD EPYC).", "BoltzTraP2, band interpolation and Boltzmann transport (10 atoms, 7 bands, 646 irreducible k-points): 19 s on 4 vCPUs (AMD EPYC).", "Together these used 28 vCPU-minutes."]}}